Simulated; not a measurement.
{"series": "Responses to fields and strains: Wurtzites with 3 Hf on cation sites and 1 cation vacancy, in a cell of 48 formula units, stress-free", "what_changes": "the host", "about": "These values are gathered from the members' own records, and the series may have further members that aren't given here. A pair of members is compared in the methods that have both. The methods disagree on it if two put it in opposite orders, each by more than any stated margin, and it's otherwise too close to tell if one is within that margin. Signs are counted likewise. A percentage is null where the mean size is within the margin. Agreement between methods doesn't show that they're right.", "quantities": [{"quantity": "the wurtzite phase's static permittivity along c", "methods_and_checks": [{"for": ["AlN", "Al0.75Sc0.25N", "Al0.67Sc0.33N"], "about": "DFT, for one domain at 0 K, from structures that the learned potential PET-MAD proposed. Each functional has its own relaxations. Against measurements, the static permittivity of stress-free cells in r²SCAN+rVV10 had errors of −35 to +15% (9 values) in AlN and its alloys."}, {"for": ["GaN"], "about": "DFT, for one domain at 0 K, from structures that the learned potential PET-MAD proposed. Each functional has its own relaxations. Against measurements, the static permittivity of stress-free cells in r²SCAN+rVV10 had errors of +0 to +1% (2 values) in GaN."}], "members": [{"member": "AlN", "r²SCAN+rVV10": 10.02, "r²SCAN": 10.02, "PBEsol": 10.75, "LDA": 10.49, "HSE06": 9.98}, {"member": "GaN", "r²SCAN+rVV10": 11.31, "r²SCAN": 11.38, "PBEsol": 12.0, "LDA": 11.54, "HSE06": 10.99}, {"member": "Al0.75Sc0.25N", "r²SCAN+rVV10": 14.9, "r²SCAN": 14.98, "PBEsol": 16.12, "LDA": 15.78, "HSE06": 14.77}, {"member": "Al0.67Sc0.33N", "r²SCAN+rVV10": 14.26, "r²SCAN": 14.22, "PBEsol": 15.53, "LDA": 15.43, "HSE06": 14.08}], "agreement": {"margin": 0.05, "all methods": {"on_each_member's_sign": {"agree": 4, "disagree": 0}, "on_each_pair's_order": {"agree": 6, "disagree": 0}}, "r²SCAN against r²SCAN+rVV10": {"on_each_member's_sign": {"agree": 4, "disagree": 0}, "on_each_pair's_order": {"agree": 6, "disagree": 0}, "mean_difference": 0.0275, "mean_absolute_difference_as_percent_of_the_mean_size": 0.4, "mean_absolute_difference_in_changes_between_members_as_percent_of_their_mean_size": 2.4}, "PBEsol against r²SCAN+rVV10": {"on_each_member's_sign": {"agree": 4, "disagree": 0}, "on_each_pair's_order": {"agree": 6, "disagree": 0}, "mean_difference": 0.978, "mean_absolute_difference_as_percent_of_the_mean_size": 7.7, "mean_absolute_difference_in_changes_between_members_as_percent_of_their_mean_size": 12.7}, "LDA against r²SCAN+rVV10": {"on_each_member's_sign": {"agree": 4, "disagree": 0}, "on_each_pair's_order": {"agree": 6, "disagree": 0}, "mean_difference": 0.687, "mean_absolute_difference_as_percent_of_the_mean_size": 5.4, "mean_absolute_difference_in_changes_between_members_as_percent_of_their_mean_size": 18.4}, "HSE06 against r²SCAN+rVV10": {"on_each_member's_sign": {"agree": 4, "disagree": 0}, "on_each_pair's_order": {"agree": 6, "disagree": 0}, "mean_difference": -0.167, "mean_absolute_difference_as_percent_of_the_mean_size": 1.3, "mean_absolute_difference_in_changes_between_members_as_percent_of_their_mean_size": 5.1}}}, {"quantity": "the wurtzite phase's e33, in C/m²", "methods_and_checks": [{"for": ["AlN", "Al0.75Sc0.25N", "Al0.67Sc0.33N"], "about": "DFT, for one domain at 0 K, from structures that the learned potential PET-MAD proposed. Each functional has its own relaxations. Against measurements, the constants e of stress-free cells in r²SCAN+rVV10 had errors of −13 to +24% (14 values) in AlN and its alloys."}, {"for": ["GaN"], "about": "DFT, for one domain at 0 K, from structures that the learned potential PET-MAD proposed. Each functional has its own relaxations. This quantity wasn't checked against measurements in GaN."}], "members": [{"member": "AlN", "r²SCAN+rVV10": 1.71, "r²SCAN": 1.64, "PBEsol": 1.8, "LDA": 1.87, "HSE06": 1.73}, {"member": "GaN", "r²SCAN+rVV10": 0.93, "r²SCAN": 0.85, "PBEsol": 0.89, "LDA": 0.95, "HSE06": 0.9}, {"member": "Al0.75Sc0.25N", "r²SCAN+rVV10": 2.72, "r²SCAN": 2.66, "PBEsol": 2.93, "LDA": 3.03, "HSE06": 2.77}, {"member": "Al0.67Sc0.33N", "r²SCAN+rVV10": 2.69, "r²SCAN": 2.57, "PBEsol": 2.95, "LDA": 3.14, "HSE06": 2.7}], "agreement": {"margin": 0.015, "all methods": {"on_each_member's_sign": {"agree": 4, "disagree": 0}, "on_each_pair's_order": {"agree": 5, "disagree": 1}}, "r²SCAN against r²SCAN+rVV10": {"on_each_member's_sign": {"agree": 4, "disagree": 0}, "on_each_pair's_order": {"agree": 6, "disagree": 0}, "mean_difference": -0.0825, "mean_absolute_difference_as_percent_of_the_mean_size": 4.1, "mean_absolute_difference_in_changes_between_members_as_percent_of_their_mean_size": 3.0}, "PBEsol against r²SCAN+rVV10": {"on_each_member's_sign": {"agree": 4, "disagree": 0}, "on_each_pair's_order": {"agree": 5, "disagree": 1}, "mean_difference": 0.13, "mean_absolute_difference_as_percent_of_the_mean_size": 7.5, "mean_absolute_difference_in_changes_between_members_as_percent_of_their_mean_size": 16.1}, "LDA against r²SCAN+rVV10": {"on_each_member's_sign": {"agree": 4, "disagree": 0}, "on_each_pair's_order": {"agree": 5, "disagree": 1}, "mean_difference": 0.235, "mean_absolute_difference_as_percent_of_the_mean_size": 11.7, "mean_absolute_difference_in_changes_between_members_as_percent_of_their_mean_size": 22.7}, "HSE06 against r²SCAN+rVV10": {"on_each_member's_sign": {"agree": 4, "disagree": 0}, "on_each_pair's_order": {"agree": 6, "disagree": 0}, "mean_difference": 0.0125, "mean_absolute_difference_as_percent_of_the_mean_size": 1.4, "mean_absolute_difference_in_changes_between_members_as_percent_of_their_mean_size": 3.9}}}, {"quantity": "the wurtzite phase's d33 with its plane clamped, in pm/V", "methods_and_checks": [{"for": ["AlN", "Al0.75Sc0.25N", "Al0.67Sc0.33N"], "about": "DFT, for one domain at 0 K, from structures that the learned potential PET-MAD proposed. Each functional has its own relaxations. Against measurements, the constants d of stress-free cells in r²SCAN+rVV10 had errors of −22 to +28% (9 values) in AlN and its alloys."}, {"for": ["GaN"], "about": "DFT, for one domain at 0 K, from structures that the learned potential PET-MAD proposed. Each functional has its own relaxations. This quantity wasn't checked against measurements in GaN."}], "members": [{"member": "AlN", "r²SCAN+rVV10": 5.22, "r²SCAN": 5.01, "PBEsol": 6.04, "LDA": 6.03, "HSE06": 5.34}, {"member": "GaN", "r²SCAN+rVV10": 2.64, "r²SCAN": 2.45, "PBEsol": 2.67, "LDA": 2.68, "HSE06": 2.56}, {"member": "Al0.75Sc0.25N", "r²SCAN+rVV10": 12.39, "r²SCAN": 12.17, "PBEsol": 15.23, "LDA": 15.16, "HSE06": 12.9}, {"member": "Al0.67Sc0.33N", "r²SCAN+rVV10": 14.22, "r²SCAN": 13.34, "PBEsol": 18.08, "LDA": 19.07, "HSE06": 14.43}], "agreement": {"margin": 0.05, "all methods": {"on_each_member's_sign": {"agree": 4, "disagree": 0}, "on_each_pair's_order": {"agree": 6, "disagree": 0}}, "r²SCAN against r²SCAN+rVV10": {"on_each_member's_sign": {"agree": 4, "disagree": 0}, "on_each_pair's_order": {"agree": 6, "disagree": 0}, "mean_difference": -0.375, "mean_absolute_difference_as_percent_of_the_mean_size": 4.4, "mean_absolute_difference_in_changes_between_members_as_percent_of_their_mean_size": 5.0}, "PBEsol against r²SCAN+rVV10": {"on_each_member's_sign": {"agree": 4, "disagree": 0}, "on_each_pair's_order": {"agree": 6, "disagree": 0}, "mean_difference": 1.89, "mean_absolute_difference_as_percent_of_the_mean_size": 21.9, "mean_absolute_difference_in_changes_between_members_as_percent_of_their_mean_size": 32.2}, "LDA against r²SCAN+rVV10": {"on_each_member's_sign": {"agree": 4, "disagree": 0}, "on_each_pair's_order": {"agree": 6, "disagree": 0}, "mean_difference": 2.12, "mean_absolute_difference_as_percent_of_the_mean_size": 24.6, "mean_absolute_difference_in_changes_between_members_as_percent_of_their_mean_size": 39.1}, "HSE06 against r²SCAN+rVV10": {"on_each_member's_sign": {"agree": 4, "disagree": 0}, "on_each_pair's_order": {"agree": 6, "disagree": 0}, "mean_difference": 0.19, "mean_absolute_difference_as_percent_of_the_mean_size": 2.7, "mean_absolute_difference_in_changes_between_members_as_percent_of_their_mean_size": 4.4}}}, {"quantity": "the wurtzite phase's thickness coupling kt², in %", "methods_and_checks": [{"for": ["AlN", "Al0.75Sc0.25N", "Al0.67Sc0.33N"], "about": "DFT, for one domain at 0 K, from structures that the learned potential PET-MAD proposed. Each functional has its own relaxations. Against measurements, the coupling of stress-free cells in r²SCAN+rVV10 had errors of −4 to +94% (7 values) in AlN and its alloys."}, {"for": ["GaN"], "about": "DFT, for one domain at 0 K, from structures that the learned potential PET-MAD proposed. Each functional has its own relaxations. This quantity wasn't checked against measurements in GaN."}], "members": [{"member": "AlN", "r²SCAN+rVV10": 9.1, "r²SCAN": 8.5, "PBEsol": 10.2, "LDA": 10.8, "HSE06": 9.5}, {"member": "GaN", "r²SCAN+rVV10": 2.4, "r²SCAN": 2.0, "PBEsol": 2.2, "LDA": 2.4, "HSE06": 2.3}, {"member": "Al0.75Sc0.25N", "r²SCAN+rVV10": 20.3, "r²SCAN": 19.6, "PBEsol": 23.8, "LDA": 24.7, "HSE06": 21.4}, {"member": "Al0.67Sc0.33N", "r²SCAN+rVV10": 23.3, "r²SCAN": 21.4, "PBEsol": 28.0, "LDA": 30.5, "HSE06": 23.8}], "agreement": {"margin": 0.15, "all methods": {"on_each_member's_sign": {"agree": 4, "disagree": 0}, "on_each_pair's_order": {"agree": 6, "disagree": 0}}, "r²SCAN against r²SCAN+rVV10": {"on_each_member's_sign": {"agree": 4, "disagree": 0}, "on_each_pair's_order": {"agree": 6, "disagree": 0}, "mean_difference": -0.9, "mean_absolute_difference_as_percent_of_the_mean_size": 6.5, "mean_absolute_difference_in_changes_between_members_as_percent_of_their_mean_size": 6.2}, "PBEsol against r²SCAN+rVV10": {"on_each_member's_sign": {"agree": 4, "disagree": 0}, "on_each_pair's_order": {"agree": 6, "disagree": 0}, "mean_difference": 2.27, "mean_absolute_difference_as_percent_of_the_mean_size": 17.2, "mean_absolute_difference_in_changes_between_members_as_percent_of_their_mean_size": 23.1}, "LDA against r²SCAN+rVV10": {"on_each_member's_sign": {"agree": 4, "disagree": 0}, "on_each_pair's_order": {"agree": 6, "disagree": 0}, "mean_difference": 3.32, "mean_absolute_difference_as_percent_of_the_mean_size": 24.1, "mean_absolute_difference_in_changes_between_members_as_percent_of_their_mean_size": 32.9}, "HSE06 against r²SCAN+rVV10": {"on_each_member's_sign": {"agree": 4, "disagree": 0}, "on_each_pair's_order": {"agree": 6, "disagree": 0}, "mean_difference": 0.475, "mean_absolute_difference_as_percent_of_the_mean_size": 3.8, "mean_absolute_difference_in_changes_between_members_as_percent_of_their_mean_size": 5.0}}}, {"quantity": "the wurtzite phase's C33, in GPa", "methods_and_checks": [{"for": ["AlN", "Al0.75Sc0.25N", "Al0.67Sc0.33N"], "about": "DFT, for one domain at 0 K, from structures that the learned potential PET-MAD proposed. Each functional has its own relaxations. Against measurements, the stiffness of stress-free cells in r²SCAN+rVV10 had errors of −16 to +14% (19 values) in AlN and its alloys."}, {"for": ["GaN"], "about": "DFT, for one domain at 0 K, from structures that the learned potential PET-MAD proposed. Each functional has its own relaxations. Against measurements, the stiffness of stress-free cells in r²SCAN+rVV10 had errors of −2 to +5% (5 values) in GaN."}], "members": [{"member": "AlN", "r²SCAN+rVV10": 327.0, "r²SCAN": 328.0, "PBEsol": 298.0, "LDA": 311.0, "HSE06": 323.0}, {"member": "GaN", "r²SCAN+rVV10": 351.0, "r²SCAN": 348.0, "PBEsol": 331.0, "LDA": 354.0, "HSE06": 350.0}, {"member": "Al0.75Sc0.25N", "r²SCAN+rVV10": 219.0, "r²SCAN": 219.0, "PBEsol": 192.0, "LDA": 200.0, "HSE06": 214.0}, {"member": "Al0.67Sc0.33N", "r²SCAN+rVV10": 189.0, "r²SCAN": 193.0, "PBEsol": 163.0, "LDA": 165.0, "HSE06": 187.0}], "agreement": {"margin": 1.5, "all methods": {"on_each_member's_sign": {"agree": 4, "disagree": 0}, "on_each_pair's_order": {"agree": 6, "disagree": 0}}, "r²SCAN against r²SCAN+rVV10": {"on_each_member's_sign": {"agree": 4, "disagree": 0}, "on_each_pair's_order": {"agree": 6, "disagree": 0}, "mean_difference": 0.5, "mean_absolute_difference_as_percent_of_the_mean_size": 0.7, "mean_absolute_difference_in_changes_between_members_as_percent_of_their_mean_size": 3.7}, "PBEsol against r²SCAN+rVV10": {"on_each_member's_sign": {"agree": 4, "disagree": 0}, "on_each_pair's_order": {"agree": 6, "disagree": 0}, "mean_difference": -25.5, "mean_absolute_difference_as_percent_of_the_mean_size": 9.4, "mean_absolute_difference_in_changes_between_members_as_percent_of_their_mean_size": 4.7}, "LDA against r²SCAN+rVV10": {"on_each_member's_sign": {"agree": 4, "disagree": 0}, "on_each_pair's_order": {"agree": 6, "disagree": 0}, "mean_difference": -14.0, "mean_absolute_difference_as_percent_of_the_mean_size": 5.7, "mean_absolute_difference_in_changes_between_members_as_percent_of_their_mean_size": 14.1}, "HSE06 against r²SCAN+rVV10": {"on_each_member's_sign": {"agree": 4, "disagree": 0}, "on_each_pair's_order": {"agree": 6, "disagree": 0}, "mean_difference": -3.0, "mean_absolute_difference_as_percent_of_the_mean_size": 1.1, "mean_absolute_difference_in_changes_between_members_as_percent_of_their_mean_size": 2.4}}}]}